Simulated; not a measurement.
{"formula": "Ti6FeSi2", "space_group": "P-62m", "property": "a calculation that gave no result", "of": {"calculation": "magnetocrystalline anisotropy", "settings": {"functional": "r2SCAN", "self-consistent": false}}, "method": {"name": "magnetocrystalline anisotropy, for the crystal as relaxed in r²SCAN", "program": "dft"}, "notes": ["The remaining notes are on the crystal's structure and ground state.", "r²SCAN puts the magnetic metals Cr, Fe and Co too low in energy beside many of their compounds, so one that has been made can seem unstable, most of all where that element is among its competing phases."], "caution": "The crystal's structure or ground state is in some doubt; see the notes after the results.", "structure": {"cell": {"a": 7.161, "c": 3.072}, "sites": [["Ti", "3f", 0.4031, 0, 0], ["Ti", "3g", 0.7457, 0, 0.5], ["Fe", "1a", 0, 0, 0], ["Si", "2d", "1/3", "2/3", 0.5]], "relaxed_in": "r²SCAN", "starting_structure": "a guess, made by putting other elements into a known structure and scaling its cell"}, "ground_state": {"method": "r²SCAN", "program": "dft", "energy_above_hull_meV_per_atom": 51, "magnetic_order": "antiferromagnetic"}, "notes_on_the_results": {"notes": ["The anisotropy is not settled, since the spins' response to spin–orbit coupling could not be solved.", "The remaining notes are on the crystal's structure and ground state.", "DFT often gives a metal weak moments that the real one lacks, so this one's may not be real."]}, "run_times": {"this_calculation": ["r²SCAN single point with force-theorem magnetic anisotropy, stopped by an error (18 atoms, 147 k-points, spin-polarised): 2.2 min on 16 vCPUs (AMD EPYC)."]}}